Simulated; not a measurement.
{"title": "The residual resistivity of amorphous Ru72W18N10", "composition, at.%": {"Ru": 72.1, "W": 17.9, "N": 10.0}, "series": ["The residual resistivity of amorphous Ru–W–N with Ru:W about 4:1", "The residual resistivity of amorphous Ru–W–N with about 10 at.% N"], "method": "The Kubo–Greenwood formula, summed by our own script on the levels and velocities of plane-wave PAW DFT in VASP 6.6.1, in r²SCAN, PBEsol and LDA, all on structures that PBEsol relaxed at 520 eV on 2×2×2 k-points. Each method has one self-consistent run on each cell, on 8 other inequivalent k-points, at 400 eV, with a Gaussian smearing of 0.1 eV and the PBE PAW datasets N, Ru and W. The runs have no spin, and no moments were tried. A periodic cell conducts perfectly by itself, so each one's conductivity, as a mean over directions, was summed with an added scattering rate η of 0.1 to 0.5 eV (a Lorentzian's half width), and fitted to 1/(ρ + aη) + cη. The result is the cells' mean ρ, and the extrapolation is our own. The atoms are at rest, so it leaves out phonons, as well as grain boundaries, surfaces, spin–orbit coupling and localisation beyond the cell.", "structures found by": "Three glasses of 140 atoms in a cube were quenched on the learned potential PET-MAD-XS, which has no spin, with every mass set to 40 u. Each random packing was held at 4200 K for 4 ps, cooled to 1260 K at a fixed volume, in 20 ps, and then further at zero pressure. The learned potential PET-MAD relaxed its atoms, and PBEsol then relaxed those and its volume. That is a far faster quench than any real one, and a deposited film may be less dense, differently ordered, partly crystalline or of several phases.", "our tests": "We haven't tested the size of the glass's cell, or the speed of its quench.", "lab check": "This method missed its lab check on glasses. r²SCAN (or PBEsol, for one with moments) was off by a factor of 1.5 on average, where our limit for passing is 1.35, against the measured resistivities of 14 amorphous alloys of transition metals with Si, Al or N. It was too low for 12 of them, and sevenfold too low for the richest in Si. It also put two of Ti with Si in the wrong order, among three pairs that differ only in composition. All were of two elements, only one had N, and none had Cu, Ru, Rh, Ir, B, C, O or two transition metals.", "results": {"r²SCAN": {"the residual resistivity, in µΩ·cm": 115, "the same from each cell alone, µΩ·cm": [114, 122, 110], "the same from η of 0.2 to 0.6 eV, µΩ·cm": 114, "states at the Fermi level, per eV and atom": 0.8}, "PBEsol": {"the residual resistivity, in µΩ·cm": 112, "the same from each cell alone, µΩ·cm": [110, 119, 106], "the same from η of 0.2 to 0.6 eV, µΩ·cm": 110, "states at the Fermi level, per eV and atom": 0.85}, "LDA": {"the residual resistivity, in µΩ·cm": 111, "the same from each cell alone, µΩ·cm": [109, 118, 105], "the same from η of 0.2 to 0.6 eV, µΩ·cm": 109, "states at the Fermi level, per eV and atom": 0.85}}, "the methods' range, as % of their mean": 4, "each element's rough share of the states at the Fermi level within the atoms' spheres, in r²SCAN, %": {"Ru": 87, "W": 12, "N": 1}, "the relaxed cells, in PBEsol": {"density, g/cm³": 13.3, "shortest and typical distance from an atom of the first element to the nearest of the second, Å": {"N–N": [2.47, 3.26], "N–W": [1.95, 2.02], "N–Ru": [1.92, 2.0], "W–W": [2.6, 2.98], "W–Ru": [2.43, 2.54], "Ru–Ru": [2.39, 2.53]}}, "the first cell": {"vectors, Å": [[12.341, 0.0, 0.0], [0.0, 12.341, 0.0], [0.0, 0.0, 12.341]], "atoms, Å": [["N", 9.21, 6.09, 6.57], ["N", 4.65, 2.37, 3.91], ["N", 9.87, 8.5, 3.32], ["N", 10.68, 4.86, 9.25], ["N", 3.19, 10.04, 6.27], ["N", 3.41, 3.59, 1.99], ["N", 1.11, 0.9, 9.62], ["N", 9.49, 3.32, 2.73], ["N", 0.73, 9.99, 4.71], ["N", 0.88, 11.42, 0.9], ["N", 0.27, 0.15, 6.18], ["N", 6.31, 8.99, 7.76], ["N", 4.89, 7.82, 3.77], ["N", 10.01, 9.97, 6.57], ["Ru", 1.82, 4.59, 7.53], ["Ru", 8.34, 0.92, 1.41], ["Ru", 10.59, 6.74, 10.16], ["Ru", 5.97, 4.9, 8.11], ["Ru", 8.14, 8.98, 6.69], ["Ru", 7.56, 10.87, 2.45], ["Ru", 6.24, 3.23, 4.99], ["Ru", 0.76, 5.67, 3.35], ["Ru", 1.61, 10.11, 7.62], ["Ru", 0.64, 5.79, 11.74], ["Ru", 11.8, 9.46, 3.08], ["Ru", 9.55, 3.25, 0.7], ["Ru", 6.2, 9.09, 9.73], ["Ru", 6.93, 1.02, 3.69], ["Ru", 4.4, 5.86, 0.84], ["Ru", 1.93, 2.46, 6.21], ["Ru", 2.44, 1.88, 8.55], ["Ru", 1.75, 6.49, 9.43], ["Ru", 12.06, 2.98, 7.72], ["Ru", 7.06, 2.84, 12.13], ["Ru", 11.03, 7.38, 0.33], ["Ru", 2.74, 9.03, 9.76], ["Ru", 9.32, 7.22, 4.93], ["Ru", 10.2, 7.6, 7.57], ["Ru", 1.4, 8.06, 4.2], ["Ru", 7.56, 5.6, 3.45], ["Ru", 1.96, 0.96, 4.03], ["Ru", 4.51, 9.64, 11.68], ["Ru", 11.81, 9.97, 0.58], ["Ru", 0.35, 4.23, 5.38], ["Ru", 7.04, 9.68, 0.03], ["Ru", 9.21, 5.85, 1.38], ["Ru", 11.01, 4.28, 11.18], ["Ru", 11.83, 11.63, 4.52], ["Ru", 11.57, 4.89, 1.31], ["Ru", 5.15, 4.27, 2.79], ["Ru", 8.51, 4.92, 11.21], ["Ru", 12.32, 0.13, 8.15], ["Ru", 11.77, 1.87, 10.22], ["Ru", 1.07, 0.37, 11.72], ["Ru", 4.66, 11.34, 5.79], ["Ru", 7.85, 3.19, 7.13], ["Ru", 2.42, 1.92, 1.46], ["Ru", 6.75, 0.11, 11.74], ["Ru", 6.53, 10.93, 7.74], ["Ru", 8.67, 8.42, 9.32], ["Ru", 10.59, 4.6, 3.71], ["Ru", 10.46, 1.66, 3.06], ["Ru", 3.82, 0.1, 12.02], ["Ru", 2.26, 12.32, 6.54], ["Ru", 3.73, 8.2, 5.4], ["Ru", 0.52, 10.49, 9.98], ["Ru", 3.3, 6.7, 2.95], ["Ru", 7.27, 3.23, 9.6], ["Ru", 7.12, 0.72, 9.1], ["Ru", 1.04, 3.98, 9.93], ["Ru", 11.83, 6.71, 5.5], ["Ru", 2.99, 7.67, 12.05], ["Ru", 12.33, 8.32, 8.74], ["Ru", 8.81, 2.98, 4.68], ["Ru", 5.14, 1.95, 10.34], ["Ru", 9.07, 11.27, 0.05], ["Ru", 6.07, 7.21, 7.12], ["Ru", 11.04, 6.96, 2.87], ["Ru", 4.47, 0.29, 3.47], ["Ru", 10.36, 9.23, 10.97], ["Ru", 9.07, 0.23, 4.63], ["Ru", 4.07, 4.08, 6.39], ["Ru", 8.92, 1.44, 11.11], ["Ru", 5.04, 8.25, 1.56], ["Ru", 7.01, 6.6, 9.61], ["Ru", 5.5, 2.45, 7.8], ["Ru", 5.15, 9.84, 3.63], ["Ru", 0.56, 8.23, 11.24], ["Ru", 7.11, 10.82, 4.96], ["Ru", 9.77, 0.5, 8.94], ["Ru", 6.74, 8.0, 4.68], ["Ru", 10.86, 1.05, 0.45], ["Ru", 9.85, 1.68, 6.72], ["Ru", 2.66, 11.73, 2.01], ["Ru", 5.67, 4.71, 10.87], ["Ru", 3.03, 5.13, 11.23], ["Ru", 10.58, 10.26, 8.53], ["Ru", 7.43, 5.37, 5.96], ["Ru", 9.73, 3.07, 9.12], ["Ru", 5.72, 1.26, 1.44], ["Ru", 4.28, 9.21, 7.76], ["Ru", 10.16, 11.57, 2.41], ["Ru", 4.51, 0.19, 8.03], ["Ru", 6.88, 0.79, 6.25], ["Ru", 2.82, 9.2, 2.11], ["Ru", 5.3, 11.4, 10.05], ["Ru", 0.98, 7.56, 1.55], ["Ru", 1.96, 4.79, 1.39], ["Ru", 7.35, 7.79, 2.22], ["Ru", 3.73, 6.43, 7.43], ["Ru", 1.5, 7.5, 6.97], ["Ru", 5.86, 7.37, 11.74], ["Ru", 0.47, 3.03, 2.96], ["Ru", 2.44, 5.85, 5.22], ["Ru", 2.64, 2.43, 11.14], ["W", 6.82, 5.37, 0.89], ["W", 10.23, 4.37, 6.23], ["W", 3.77, 4.01, 9.14], ["W", 11.87, 1.79, 5.27], ["W", 11.98, 5.7, 7.98], ["W", 5.24, 11.03, 1.36], ["W", 9.62, 10.02, 4.57], ["W", 9.38, 9.1, 1.47], ["W", 2.61, 10.63, 4.33], ["W", 5.1, 5.83, 4.83], ["W", 8.46, 7.43, 11.78], ["W", 8.83, 11.57, 7.01], ["W", 4.38, 6.9, 9.75], ["W", 7.43, 3.18, 2.42], ["W", 2.06, 10.18, 12.17], ["W", 0.35, 2.83, 0.21], ["W", 0.23, 0.39, 2.24], ["W", 11.95, 9.26, 6.18], ["W", 4.23, 1.53, 5.68], ["W", 2.84, 3.54, 3.96], ["W", 4.5, 3.17, 0.3], ["W", 10.96, 11.77, 10.8], ["W", 8.85, 5.44, 8.45], ["W", 8.28, 10.84, 9.98], ["W", 2.74, 11.85, 9.75]]}, "run_times": ["melting and quenching, on the learned potential PET-MAD-XS, 3 runs (140 atoms): 1,750 to 1,758 s each on 4 vCPUs (AMD EPYC).", "relaxations with the learned potential PET-MAD, and not DFT, 3 runs (140 atoms): 36 to 63 s each on 4 vCPUs (AMD EPYC).", "PBEsol relaxation, in VASP, 7 runs (140 atoms): 492 to 6,452 s each on 32 vCPUs (AMD EPYC, Intel Xeon).", "r²SCAN single point with optical matrix elements, in VASP, 3 runs (140 atoms): 1,257 to 2,343 s each on 32 vCPUs (AMD EPYC, Intel Xeon).", "PBEsol single point with optical matrix elements, in VASP, 3 runs (140 atoms): 1,530 to 1,968 s each on 32 vCPUs (AMD EPYC).", "LDA single point with optical matrix elements, in VASP, 3 runs (140 atoms): 1,503 to 1,683 s each on 32 vCPUs (AMD EPYC)."]}